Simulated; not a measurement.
{"formula": "LaNi3PdGa", "space_group": "P2/m", "property": "relaxed structure and formation energy", "method": {"name": "r²SCAN", "program": "dft", "known_error": "On alloys and other crystals with few anions or none in our tests, it missed measured formation enthalpies by 0.05 eV per atom and volumes by 1.5% on average. Its competing phases and elements may have used any of our builds. Put on one zero, their energies agreed within 0.13 meV per atom in nine of ten, but about one magnetic run in fifty ended in another state."}, "notes": ["A learned potential took the relaxation's first steps, and DFT finished it. No distortion of lower symmetry was looked for, except any that an order of spins or orbitals brings, so the crystal may be unstable against one.", "The hull is built from a list of measured and predicted phases of these elements, in the same method. Most of those were relaxed by a learned potential and then loosely by DFT, which in a few left the potential's cell as it was.", "In our tests the cohesive energies of 22 transition metals missed by 0.4 eV per atom on average, and a compound carries its elements' errors in proportion.", "The states at the Fermi level are averaged over about 0.1 eV.", "A label such as Ni1 counts that element's sites, in the structure's order.", "Our list of phases has no other structure of this formula, so none was compared."], "structure": {"cell": {"a": 4.89, "b": 4.072, "c": 5.199, "beta": 116.21}, "sites": [["La", "1a", 0, 0, 0], ["Ni", "1f", 0, 0.5, 0.5], ["Ni", "2m", 0.3019, 0, 0.6217], ["Pd", "1e", 0.5, 0.5, 0], ["Ga", "1h", 0.5, 0.5, 0.5]], "relaxed_in": "r²SCAN", "before_relaxation": {"source": "a calculated one, made by putting other elements into a structure from the Materials Project or the Crystallography Open Database and relaxing it with the learned potential PET-OMat", "space_group": "P2/m", "cell": {"a": 4.948, "b": 4.099, "c": 5.221, "beta": 116.37}, "sites": [["La", "1a", 0, 0, 0], ["Ni", "1f", 0, 0.5, 0.5], ["Ni", "2m", 0.3049, 0, 0.6274], ["Pd", "1e", 0.5, 0.5, 0], ["Ga", "1h", 0.5, 0.5, 0.5]]}}, "values": {"formation_energy_eV_per_atom": -0.528, "energy_above_hull_meV_per_atom": 0, "cohesive_energy_eV_per_atom": 4.67, "band_gap_eV": 0.0, "states_at_fermi_level_per_eV_per_atom": 0.39, "unenhanced_sommerfeld_coefficient_mJ_per_K2_per_mol_of_atoms": 0.91, "density_g_per_cm3": 8.78, "volume_Å3_per_atom": 15.48, "magnetic_order": "none", "dimensions_of_bonding": 3, "is_polar": false, "nearest_neighbours_Å": {"Ni–Ni": 2.43, "Ni–Ga": 2.45, "Pd–Ga": 2.6, "La–Ni": 2.9}, "neighbours": {"La": "10 Ni at 2.90 to 3.30 Å, 4 Pd at 3.18 Å and 4 Ga at 3.36 Å", "Ni1": "4 Ni at 2.43 Å, 2 Ga at 2.45 Å, 2 Pd at 2.67 Å and 4 La at 3.30 Å [icosahedron]", "Ni2": "4 Ni (2 at 2.43, 1 at 2.65 and 1 at 2.74 Å), 2 Ga at 2.45 Å, 2 Pd at 2.70 Å and 3 La (1 at 2.90, 1 at 2.93 and 1 at 3.10 Å)", "Pd": "2 Ga at 2.60 Å, 6 Ni (2 at 2.67 and 4 at 2.70 Å) and 4 La at 3.18 Å", "Ga": "6 Ni at 2.45 Å, 2 Pd at 2.60 Å and 4 La at 3.36 Å [icosahedron]"}, "lowest_mixture_of_other_formulas": [{"formula": "LaNi4Ga", "space_group": "Cmmm", "share_of_atoms": 0.643, "formation_energy_eV_per_atom": -0.408, "structure_is_by_analogy": true}, {"formula": "La2Pd6Ga", "space_group": "R-3m", "share_of_atoms": 0.214, "formation_energy_eV_per_atom": -0.867, "structure_is_by_analogy": true}, {"formula": "Ni3Ga", "space_group": "Pm-3m", "share_of_atoms": 0.095, "formation_energy_eV_per_atom": -0.278, "structure_is_from": "the Materials Project"}, {"formula": "LaPd2Ga", "space_group": "Pnma", "share_of_atoms": 0.048, "formation_energy_eV_per_atom": -0.898, "structure_is_from": "the Materials Project"}], "energy_above_that_mixture_meV_per_atom": -11}, "notes_on_the_results": {"notes": ["The formation energy is relative to double hcp La, ferromagnetic fcc Ni, fcc Pd (ferromagnetic in r²SCAN, unlike the real metal; the moments lower that metal by about 10 meV per Pd atom) and α-Ga.", "No lower state came from starting with parallel spins."]}, "run_times": {"relaxation_and_ground_state": ["The learned potential PET-OMat, first guess at the structure, which DFT may not use (6 atoms): 7 s on 4 vCPUs (Intel Xeon).", "r²SCAN single point, 5 runs (6 atoms): from 7 s (96 k-points, spin-polarised) to 24 s (336 k-points, spin-polarised, light settings) on 4 vCPUs, summing to 76 s.", "r²SCAN relaxation (6 atoms, 420 k-points, 5 steps): 40 s on 4 vCPUs (Intel Xeon Platinum 8175M).", "r²SCAN single point with band energies (6 atoms, 504 k-points, bands at 627 k-points): 33 s on 4 vCPUs (Intel Xeon).", "Together these used 10 vCPU-minutes."]}}